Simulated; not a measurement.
{"formula": "Zr8Co2Ni", "space_group": "C2/m", "property": "orbital make-up of the electronic states", "method": {"name": "r²SCAN, with Löwdin's projections of the states", "program": "our DFT code", "known_error": "In our tests on 61 crystals, our DFT code and VASP agreed within 0.05 eV on a centre and 1 point on a share nine times in ten, but another choice of orbitals often changes a share by 10 to 60% of itself, and typically moves a centre by 0.1 eV, or by 0.3 for an early metal's d and 0.7 for a metal's p."}, "notes": ["Our DFT code projects the states on free atoms' orbitals, made orthogonal by Löwdin's method, and our own script averages over energy, so counts and shares are approximate.", "A shell's centre is the mean energy of the middle 80% of its filled states, over all its element's atoms, and its marks are the means around their 10% and 90% points. Its count includes its share of the bonds, so a formally empty shell has one too.", "Energies are from the Fermi level, and states are counted down to −12 eV, or −17 for Zr 4d. A shell may have gaps between its marks, so its centre is a mean and needn't be a level. Weight in a distant band can pull a mark far out, and the centre too.", "Densities of states are of both spins, and are converged to about 5%, except beside narrow peaks and in dips. Those at the Fermi level are averaged over about 0.1 eV, so beside a steep edge they take in its tail.", "The rest of the states lies in shells that aren't named, such as most elements' outer s, or in no orbital, as between the atoms. Most metals' empty p shells aren't projected on, so their neighbours' counts and shares take in part of that weight.", "The remaining notes are on the crystal's structure and ground state.", "r²SCAN puts the magnetic metals Cr, Fe and Co too low in energy beside many of their compounds, so one that has been made can seem unstable, most of all where that element is among its competing phases."], "caution": "The crystal's structure or ground state is in some doubt; see the notes after the results.", "structure": {"cell": {"a": 16.581, "b": 4.637, "c": 5.957, "beta": 110.47}, "sites": [["Zr", "4i", 0.0911, 0, 0.4701], ["Zr", "4i", 0.1758, 0, 0.0098], ["Zr", "4i", 0.3, 0, 0.6553], ["Zr", "4i", 0.4687, 0, 0.2205], ["Co", "4i", 0.3316, 0, 0.2621], ["Ni", "2a", 0, 0, 0]], "relaxed_in": "r²SCAN", "starting_structure": "a calculated one from the Alexandria database"}, "values": {"filled_shells": {"Zr 4d": {"electrons_per_atom": 3.1, "centre_eV": -1.86, "lower_mark_eV": -3.4, "upper_mark_eV": -0.4}, "Co 3d": {"electrons_per_atom": 7.9, "centre_eV": -2.05, "lower_mark_eV": -2.9, "upper_mark_eV": -1.0}, "Ni 3d": {"electrons_per_atom": 8.8, "centre_eV": -2.38, "lower_mark_eV": -3.1, "upper_mark_eV": -1.2}}, "states_at_the_fermi_level_per_eV_per_atom": 0.78, "mean_states_per_eV_per_atom_in_ranges_from_the_fermi_level": {"−1.5 to 0 eV": 1.01, "−0.3 to 0 eV": 0.88, "0 to 0.3 eV": 0.77, "0 to 1.5 eV": 1.17}, "shares_at_the_fermi_level_percent": {"Zr 4d": 69, "Co 3d": 9, "Ni 3d": 7, "the rest": 16}, "states_at_the_fermi_level_per_eV_per_atom_of_its_element": {"Zr 4d": 0.74, "Co 3d": 0.38, "Ni 3d": 0.57}}, "ground_state": {"method": "r²SCAN", "program": "our DFT code", "energy_above_hull_meV_per_atom": 88, "magnetic_order": "antiferromagnetic", "kind_of_order_is_decided_in_this_method": false}, "notes_on_the_results": {"notes": ["Within 1.5 eV of the Fermi level the density of states, per eV and atom and averaged over about 0.1 eV, is highest (1.70) at +1.20 eV. Within 1.5 eV of the Fermi level it is lowest (0.73) at +0.10 eV.", "The remaining notes are on the crystal's structure and ground state.", "The magnetic order is undecided, since the lowest states are too close to rank with confidence. DFT often gives a metal weak moments that the real one lacks, so this one's may not be real."]}, "run_times": {"this_property": ["Our DFT code, r²SCAN single point with density of states (22 atoms, 256 k-points, 1,350-point k-mesh for the density of states, spin-polarised): 5.8 min on 16 vCPUs (Intel Xeon)."]}}